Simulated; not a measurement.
{"formula": "Cs2La2PaS6", "space_group": "C2/m", "property": "electric field gradients and quadrupole couplings", "method": {"name": "r²SCAN+rVV10", "program": "dft", "known_error": "In our tests on 74 crystals, none a known magnet or with a U, 83 quadrupole couplings lay typically 10% from the measured ones, but small ones can be far off, and in four salts with nearly degenerate d orbitals Fe's Mössbauer splittings were mostly 1.6 to 3 times too large."}, "notes": ["The gradients are for atoms at rest. Vzz is the tensor's principal value of largest size. A coupling is the size of eQVzz/h, for the isotope's tabulated quadrupole moment Q (Stone, IAEA, INDC(NDS)-0833, 2021). A site's number counts its element's sites in the structure's order.", "Spin–orbit coupling is left out, which can move the gradients at and beside Pa. In our tests it moved some heavy elements' by next to nothing, and Bi's in Bi₂Se₃ by over half.", "The gradients are those of the magnetic state, whose order, uneven filling of the orbitals or slight distortion can give a site a gradient or an asymmetry that the structure's symmetry forbids. Where it makes a site's atoms differ, the largest is given. An NQR line leaves out the hyperfine field of that order, which would split it.", "The remaining notes are on the crystal's structure and ground state.", "Few compounds of Pa have been made, so a missing competing phase is likelier than usual.", "A partly filled 5f shell has several states in r²SCAN, and a calculation can end in one that is up to 0.1 eV per atom above the lowest, with another gap and another ranking of the magnetic orders.", "r²SCAN puts the filled 5f levels of protactinium too high and the empty ones too low, so the real gap may be much wider than r²SCAN's.", "With spin–orbit coupling a gap in r²SCAN+rVV10 is usually too narrow, so it needn't be nearer the real one than the gap without.", "r²SCAN+rVV10 can choose the wrong magnetic order, or give one to a crystal that really has none."], "caution": "Some of these results are doubtful; see the notes after them.", "values": {"sites": {"Cs": {"Vzz_1e21_V_per_m2": -11.0, "asymmetry": 0.12, "isotope": "133Cs", "quadrupole_coupling_size_MHz": 0.909, "highest_NQR_line_MHz": 0.194}, "La": {"Vzz_1e21_V_per_m2": 8.18, "asymmetry": 0.02, "Vzz_axis": "at 61° to its shortest bond (to S)", "isotope": "139La", "quadrupole_coupling_size_MHz": 40.7, "highest_NQR_line_MHz": 8.73}, "Pa": {"Vzz_1e21_V_per_m2": null}, "S1": {"Vzz_1e21_V_per_m2": -0.72, "asymmetry": 0.65, "isotope": "33S", "quadrupole_coupling_size_MHz": 1.2, "highest_NQR_line_MHz": 0.644}, "S2": {"Vzz_1e21_V_per_m2": 0.41, "asymmetry": 0.83, "isotope": "33S", "quadrupole_coupling_size_MHz": 0.694, "highest_NQR_line_MHz": 0.384}}}, "structure": {"cell": {"a": 7.332, "b": 12.612, "c": 8.496, "beta": 106.94}, "sites": [["Cs", "4g", 0, 0.1702, 0], ["La", "4h", 0, 0.3343, 0.5], ["Pa", "2c", 0, 0, 0.5], ["S", "4i", 0.2532, 0, 0.3178], ["S", "8j", 0.2196, 0.16, 0.6816]], "relaxed_in": "r²SCAN+rVV10", "starting_structure": "a calculated one from the Alexandria database"}, "ground_state": {"method": "r²SCAN+rVV10", "program": "dft", "energy_above_hull_meV_per_atom": 32, "magnetic_order": "ferromagnetic", "kind_of_order_is_decided_in_this_method": false}, "notes_on_the_results": {"notes": ["In 10²¹ V/m², Vzz comes out as +13.9 (asymmetry 0.18) at Pa. That isn't given as a value, since the f shell may be partly filled, and this calculation can't be relied on for which of its orbitals are filled.", "Where the asymmetry is near 1, Vzz's sign and axis say little.", "The remaining notes are on the crystal's structure and ground state.", "The ground state's moments on protactinium are the spins alone, without the orbital moments that spin–orbit coupling brings. The real moments on protactinium, and their order, may be quite different, or they may vanish.", "The magnetic order is undecided, since the lowest states are too close to rank with confidence."]}, "run_times": {"this_property": ["r²SCAN+rVV10 single point with electric field gradients (11 atoms, 100 k-points, spin-polarised): 24 s on 16 vCPUs (AMD EPYC)."]}}